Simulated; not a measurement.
{"formula": "ScAuZnIn", "space_group": "F-43m", "property": "plasma frequency and Fermi velocity", "method": {"name": "r²SCAN", "program": "The DFT code and BoltzTraP2 26.3.1", "known_error": "In our tests on 28 metals, its plasma frequencies missed the measured ones by 13% in the median and were mostly too high, most of all in the magnets Fe and FeSn, at 1.7 and 2.6 times the measured."}, "notes": ["BoltzTraP2 interpolated the bands from 256 irreducible k-points. The sums over the Fermi surface are at 300 K, without spin–orbit coupling. The plasma frequency is Drude's, unscreened. All electrons are taken to have one mean free path λ, which isn't calculated. Correlations that make electrons heavier are left out."], "values": {"plasma_frequency_eV": 5.63, "rms_fermi_velocity_1e5_m_per_s": 8.98, "resistivity_times_mean_free_path_1e-16_ohm_m2": 14.0}, "structure": {"cell": {"a": 6.666}, "sites": [["Sc", "4a", 0, 0, 0], ["Au", "4c", 0.25, 0.25, 0.25], ["Zn", "4d", 0.75, 0.75, 0.75], ["In", "4b", 0.5, 0.5, 0.5]], "relaxed_in": "r²SCAN", "starting_structure": "a calculated one from the Alexandria database"}, "ground_state": {"method": "r²SCAN", "program": "dft", "energy_above_hull_meV_per_atom": 75, "magnetic_order": "none"}, "notes_on_the_results": {"notes": ["On their own k-mesh, these sums have 0.28 states per eV and atom at the Fermi level."]}, "run_times": {"this_property": ["r²SCAN single point with band energies, 5 runs (4 atoms, 9×9×9 k-mesh): from 8 s (bands at 45 k-points) to 22 s (bands at 320 k-points) on 4 vCPUs (AMD EPYC), summing to 61 s.", "BoltzTraP2, band interpolation and Boltzmann transport, 3 runs (4 atoms, 2 bands): from 6 s (45 irreducible k-points) to 7 s (256 irreducible k-points) on 4 vCPUs (Intel Xeon), summing to 19 s.", "Together these used 5.3 vCPU-minutes."]}}